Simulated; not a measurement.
{"formula": "Mg3IrGa3", "space_group": "C2/m", "property": "plasma frequency and Fermi velocity", "method": {"name": "r²SCAN", "program": "The DFT code and BoltzTraP2 26.3.1", "known_error": "In our tests on 28 metals, its plasma frequencies missed the measured ones by 13% in the median and were mostly too high, most of all in the magnets Fe and FeSn, at 1.7 and 2.6 times the measured."}, "notes": ["BoltzTraP2 interpolated the bands from 5254 irreducible k-points. The sums over the Fermi surface are at 300 K, without spin–orbit coupling. The plasma frequency is Drude's, unscreened. All electrons are taken to have one mean free path λ, which isn't calculated. Correlations that make electrons heavier are left out."], "structure": {"cell": {"a": 9.87, "b": 3.84, "c": 14.302, "beta": 106.83}, "sites": [["Mg", "4i", 0.0119, 0, 0.3759], ["Mg", "4i", 0.1132, 0, 0.9219], ["Mg", "4i", 0.2494, 0, 0.2413], ["Ir", "4i", 0.2729, 0, 0.6238], ["Ga", "4i", 0.3517, 0, 0.4689], ["Ga", "4i", 0.3897, 0, 0.9243], ["Ga", "4i", 0.4768, 0, 0.7735]], "relaxed_in": "r²SCAN", "starting_structure": "a calculated one from the Alexandria database"}, "values": {"plasma_frequency_eV": 4.9, "rms_fermi_velocity_1e5_m_per_s": 7.11, "resistivity_times_mean_free_path_1e-16_ohm_m2": 15.7, "lowest_plasma_frequency_eV": 3.19, "highest_plasma_frequency_eV": 6.4, "resistivity_times_mean_free_path_along_best_axis_1e-16_ohm_m2": 10.0, "resistivity_times_mean_free_path_along_worst_axis_1e-16_ohm_m2": 30.4}, "ground_state": {"method": "r²SCAN", "program": "dft", "energy_above_hull_meV_per_atom": 66, "magnetic_order": "none"}, "notes_on_the_results": {"notes": ["The plasma frequency is 6.40 eV along b, 4.56 at 4° from the normal to the ab plane and 3.19 at 4° from a, with a root mean square of 4.90. On their own k-mesh, these sums have 0.34 states per eV and atom at the Fermi level.", "The resistivity times λ is 10.0 × 10⁻¹⁶ Ω m² along b, 17.1 at 5° from the normal to the ab plane and 30.4 at 5° from a, with a harmonic mean of 15.7."]}, "run_times": {"this_property": ["r²SCAN single point with band energies, 13 runs (14 atoms, 200 k-points): from 14 s (bands at 82 k-points) to 51 s (bands at 1,314 k-points) on 16 vCPUs (AMD EPYC), summing to 7.0 min.", "BoltzTraP2, band interpolation and Boltzmann transport, 4 runs (14 atoms, 8 bands): from 5 s (82 irreducible k-points) to 18 s (1,796 irreducible k-points) on 4 vCPUs (AMD EPYC), summing to 40 s.", "BoltzTraP2, band interpolation and Boltzmann transport (14 atoms, 8 bands, 5,254 irreducible k-points): 98 s on 32 vCPUs (AMD EPYC).", "Together these used 2.8 vCPU-hours."]}}